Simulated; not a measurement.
{"formula": "BaRh3Pb6", "space_group": "Cmcm", "property": "Bader charges", "method": {"name": "r²SCAN, with Bader's analysis of the density", "program": "our DFT code", "known_error": "In our tests on over 100 crystals, our DFT code's and VASP's mean charges of an element differed by 0.01 e in the median, and by about 0.3 e at most, in perchlorates, where our DFT code's match a calculation with all the electrons."}, "notes": ["Sites are numbered by element in the order of the structure's list, and are given only where an element's atoms differ by 0.05 e or more.", "A Bader charge is not an oxidation state: in a salt it's usually smaller, and in an alloy it also counts how the atoms share the space.", "Our own script averages the atoms' charges, and gives any maximum of the density on a bond between two like atoms of a non-metal or metalloid to those atoms.", "Electrons between the atoms, as in an electride, count as an atom's unless the density has a maximum there.", "The values leave out spin–orbit coupling."], "structure": {"cell": {"a": 8.299, "b": 27.246, "c": 4.561}, "sites": [["Ba", "4c", 0, 0.0903, 0.25], ["Rh", "4c", 0, 0.5375, 0.25], ["Rh", "8g", 0.1897, 0.717, 0.25], ["Pb", "4c", 0, 0.2492, 0.25], ["Pb", "4c", 0, 0.635, 0.25], ["Pb", "8g", 0.199, 0.8278, 0.25], ["Pb", "8g", 0.2012, 0.4546, 0.25]], "relaxed_in": "r²SCAN", "starting_structure": "a calculated one from the Materials Project"}, "values": {"mean_charges_e": {"Ba": 1.25, "Rh": -0.55, "Pb": 0.07}, "charges_of_unlike_sites_e": {"Rh1": -0.6, "Rh2": -0.52, "Pb1": 0.34, "Pb2": 0.24, "Pb3": 0.0, "Pb4": -0.09}, "mean_basin_volumes_Å3": {"Ba": 29.9, "Rh": 19.3, "Pb": 28.3}}, "ground_state": {"method": "r²SCAN", "program": "our DFT code", "energy_above_hull_meV_per_atom": 0, "magnetic_order": "none"}, "run_times": {"this_property": ["Our DFT code, r²SCAN single point with Bader charges (20 atoms, 168 k-points): 29 s on 16 vCPUs (AMD EPYC)."]}}